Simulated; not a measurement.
{"formula": "K3NaFe2O8", "space_group": "P-3m1", "property": "refractive index and optical absorption", "method": {"name": "r²SCAN+U by independent particles, moved to HSE06's gap, without excitons, local fields, phonons or spin–orbit coupling", "program": "dft", "known_error": "We have no test on magnets, and in our tests on 54 other crystals with direct gaps over 1.2 eV, it missed the refractive index measured below the gap by 3% on average."}, "notes": ["In a magnet one shift for all transitions is crude, and those within an ion's own shell, which colour many such crystals, are missing.", "The onsets share the error of HSE06's gap. In our tests on 44 magnetic insulators of 3d metals, HSE06 missed the measured gap, mostly an edge of absorption, by 0.7 eV on average, and was usually too wide.", "The remaining notes are on the crystal's structure and ground state.", "In our tests on oxides, the gap in r²SCAN with a U missed measured ones by 0.5 eV on average, and was about as often too wide as too narrow.", "r²SCAN+U can choose the wrong magnetic order, or give one to a crystal that really has none."], "caution": "Some of these results are doubtful; see the notes after them.", "structure": {"cell": {"a": 5.77, "c": 7.485}, "sites": [["K", "1a", 0, 0, 0], ["K", "2d", "1/3", "2/3", 0.3407], ["Na", "1b", 0, 0, 0.5], ["Fe", "2d", "1/3", "2/3", 0.7776], ["O", "2d", "1/3", "2/3", 0.9933], ["O", "6i", 0.1798, 0.8202, 0.6971]], "relaxed_in": "r²SCAN+U (U = 2.5 eV on Fe)", "starting_structure": "a calculated one from the Materials Project"}, "values": {"refractive_index_at_long_wavelengths": 1.92, "electronic_permittivity": 3.68, "refractive_index_at_589_nm": 2.01, "refractive_index_at_589_nm_by_polarisation": {"across c": 1.98, "along c": 2.06}, "birefringence_at_long_wavelengths": 0.067, "birefringence_at_589_nm": 0.075, "abbe_number": 13, "onset_of_direct_absorption_at_1_per_μm_eV": 3.51, "onset_above_band_gap_eV": 0.08, "onset_of_direct_absorption_at_10_per_μm_eV": 3.57, "direct_absorption_at_589_nm_per_μm": 0, "efficiency_of_an_ideal_solar_cell_0.5_μm_thick_by_direct_absorption_percent": 1.3}, "ground_state": {"method": "r²SCAN+U", "program": "dft", "energy_above_hull_meV_per_atom": 88, "magnetic_order": "antiferromagnetic"}, "notes_on_the_results": {"notes": ["Every transition is moved up by 1.38 eV, which makes the least direct gap 3.45 eV, as in HSE06. That is also its band gap, to within 0.02 eV.", "The transition across r²SCAN+U's least direct gap is forbidden or nearly so: its Kane energy 2|p|²/m is under 0.01 eV. The first transition at that point whose mean Kane energy is 1 eV or more lies 2.79 eV higher.", "The polarisations' onsets lie close together: their spread, from where one reaches 1 per μm to where all do, is 0.05 eV.", "Up to 10 eV, the mean ε₂, smoothed, has 7 peaks, of which the lowest in energy and the most prominent are 2.4 at 3.7 eV, 5.3 at 4.6 eV, 6.6 at 6.9 eV and 4.2 at 8.1 eV.", "The order of its spins splits polarisations that the given structure makes alike, so the spread of the onsets is unsure, and the birefringence may owe something to that order."]}, "run_times": {"this_property": ["HSE06 single point with band energies (28 atoms, 18 k-points, bands at 7 k-points, spin-polarised): 1.8 min on 16 vCPUs (AMD EPYC).", "r²SCAN+U single point with independent-particle optics, 2 runs (28 atoms, 120 k-points, spin-polarised): 91 s (1 k-point for the optics, 61 empty bands) and 39 min (110 empty bands) on 16 vCPUs (AMD EPYC).", "Together these used 11 vCPU-hours."]}}